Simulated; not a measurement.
{"material": "amorphous SiO₂/largely crystalline HfO₂ with an oxide layer of 75% Li and 25% Ta", "family": "dipole layers between amorphous silica and largely crystalline hafnia", "design": {"dopant": "Ta", "codopant": "Li", "share": 75}, "added_cations_1e14_per_cm2": {"Li": 5.44, "Ta": 1.81}, "method": "Learned potentials made this structure. NEP89 quenched the two films, and PET-MAD relaxed them, and then, with every mass set to 25 u, melted the middle of the stack at 5000 K, held it at 3200 K for 4.5 ps, cooled it to 1400 K in 9 ps and then to 100 K, and relaxed it. r²SCAN at 500 eV (PAW, Γ point, dipole correction) then relaxed it for up to 12 steps, towards 0.12 eV/Å. Atoms tagged 0 stayed where the potentials put them, and those tagged 2 moved as one body. The undoped stacks' and crystalline oxides' values were calculated beforehand in the DFT code, with the same PAW files. A threshold shift is the vacuum step of a blank, which is the same stack with a layer of HfO₂, less this stack's.", "check_against_measurements": "This method missed its check: for six elements, differences between mean shifts were 0.32 V off, where 0.25 was allowed and predicting no change gives 0.44. That supports a large change's direction, and not its size. The other quantities are unchecked. No measured shift was compared for Li.", "limits": "There is no silicon channel, gate metal or fixed charge, and the layer was put at the interface by hand. The potentials have no explicit long-range electrostatics. PET-MAD's energies favour large dipoles more than r²SCAN's do, so it probably exaggerates differences between layers. The slab's free faces can set its gap. The melt's height is fixed by an assumed volume for each oxide, which the added thickness mostly repeats.", "note": "This is one small glass. Its step scatters from glass to glass by 0.6 to 1.2 V, depending on the layer, so only the mean of many is a prediction. A state's shares are as the DFT code divides it among the atoms, and another division would give other shares.", "zero_of_the_shifts": "The blank only adds HfO₂ to HfO₂, which should shift nothing, yet its vacuum step lies 0.26 ± 0.05 V from that of the stack with no layer, for an unknown cause. So the zero of these shifts is unsure by about that much, and those from the blank were mostly more negative than the measured ones.", "threshold_shift_of_all_cells_V": {"mean": -0.899, "standard_error": 0.077, "cells": 127, "mean_from_the_stack_with_no_layer": -0.644}, "r2SCAN": {"vacuum_step_hafnia_less_silica_eV": -1.116, "slab_gap_eV": 4.077, "highest_filled_state_shares": {"Si": 0.0, "O": 0.95, "Hf": 0.05, "Ta": 0.0, "Li": 0.0}, "lowest_empty_state_shares": {"Si": 0.02, "O": 0.35, "Hf": 0.11, "Ta": 0.51, "Li": 0.01}, "threshold_shift_V": -0.364, "largest_force_left_eV_per_angstrom": 0.093, "dopants": {"Li": {"effective_coordination_number": 3.26, "oxygen_bond_angstrom": 1.98, "share_of_its_oxygens_on_Si": 0.47, "share_of_its_oxygens_on_Hf": 0.74}, "Ta": {"effective_coordination_number": 5.34, "oxygen_bond_angstrom": 1.964, "share_of_its_oxygens_on_Si": 0.42, "share_of_its_oxygens_on_Hf": 0.75}}, "Si_O_Si_bridges": 41, "oxygens_on_one_Si": 14, "O_O_bonds": 0}, "structure_from_the_learned_potentials": {"cell_angstrom": [10.5, 10.5, 28.0], "elements": "Si O Si O O O O O O Si O O Si O O O Si O O O Si O O O Si O O O O O Si O Si Si Si Si Si Si O O O O O Si Si O O O Si O O Si O Si Si O O Si O Si O O O O Si O O O O O Si O O Hf O O O O O O O O Hf Hf O Hf O O Hf O O O O O O O O O Hf Hf Hf Hf Hf Hf Hf O Hf O O O O O Hf Hf Hf Hf O O O Hf O O O Hf O O O Hf O O O O O Hf Hf O O O O Hf O Hf O O O Ta O Li O Li Li Li O Li Ta Li O O O O", "tags": "0010100110000100011111110000010100001110001101101101011001100100011011102112212211121121212121122212121112211112112122112222112222121221121212211111111111111111", "positions_angstrom": [[4.132, 8.754, 5.918], [2.688, 8.373, 5.216], [0.644, 8.162, 13.788], [7.721, 10.191, 6.279], [2.075, 8.419, 14.641], [3.812, 10.216, 6.526], [1.936, 1.716, 6.037], [3.438, 1.988, 10.938], [4.505, 8.816, 12.001], [5.612, 3.394, 6.63], [0.353, 2.418, 8.126], [10.269, 0.332, 6.632], [8.254, 7.881, 8.454], [9.378, 2.938, 10.276], [8.756, 3.938, 7.889], [3.432, 5.638, 8.336], [9.342, 2.672, 8.72], [2.005, 10.47, 10.511], [4.209, 4.333, 10.464], [7.225, 10.355, 13.806], [4.477, 8.837, 10.371], [6.544, 5.387, 9.82], [0.072, 3.245, 12.63], [1.599, 6.08, 9.96], [0.407, 1.832, 6.588], [3.043, 1.366, 8.306], [9.001, 9.326, 8.436], [4.945, 4.82, 6.207], [0.233, 7.231, 5.538], [4.528, 10.348, 9.823], [9.237, 6.753, 5.976], [3.209, 8.066, 9.798], [8.638, 3.799, 6.262], [2.546, 6.866, 8.961], [3.883, 5.871, 6.781], [1.753, 7.31, 6.064], [4.518, 3.053, 11.512], [7.834, 1.376, 13.762], [6.011, 2.868, 10.822], [9.83, 2.774, 5.761], [2.514, 5.866, 5.886], [5.71, 3.415, 8.234], [10.335, 0.795, 11.562], [1.154, 10.444, 11.92], [7.04, 8.724, 6.06], [5.493, 3.087, 16.486], [0.828, 8.861, 12.3], [8.46, 1.379, 8.242], [5.685, 4.045, 9.717], [8.206, 1.966, 12.343], [4.424, 7.41, 6.806], [6.653, 6.843, 10.52], [5.634, 8.903, 5.256], [6.994, 3.397, 15.883], [9.689, 2.291, 11.742], [9.16, 6.843, 7.599], [8.917, 5.226, 5.548], [3.218, 0.809, 9.842], [8.101, 7.366, 9.992], [3.354, 1.25, 6.738], [6.888, 8.104, 7.582], [2.358, 4.257, 14.405], [7.098, 3.296, 5.965], [4.581, 2.198, 6.226], [8.854, 0.055, 7.392], [3.475, 6.482, 12.64], [6.937, 2.478, 14.536], [1.863, 7.658, 7.683], [6.193, 6.777, 12.094], [5.704, 7.957, 9.86], [4.81, 7.408, 12.775], [8.114, 7.74, 5.313], [9.206, 1.557, 22.729], [7.124, 10.308, 18.371], [0.324, 3.195, 15.588], [6.397, 1.555, 22.78], [9.207, 5.06, 22.727], [7.908, 5.032, 19.247], [1.467, 3.306, 20.968], [3.962, 8.556, 22.73], [7.476, 7.84, 15.262], [3.066, 3.35, 16.908], [2.645, 10.386, 15.099], [0.001, 10.304, 22.356], [0.155, 2.538, 18.131], [5.28, 6.81, 18.902], [3.957, 1.562, 22.725], [5.119, 4.829, 18.861], [7.835, 1.557, 21.257], [9.124, 1.011, 14.711], [3.998, 6.805, 20.771], [0.135, 7.677, 18.272], [9.213, 8.558, 22.73], [7.991, 1.544, 19.149], [6.7, 10.182, 16.427], [3.954, 5.06, 22.731], [6.396, 5.055, 22.781], [3.992, 3.313, 20.771], [4.374, 3.012, 18.483], [5.251, 6.806, 22.356], [6.005, 6.592, 15.881], [2.586, 5.058, 21.255], [8.902, 3.359, 18.695], [1.992, 6.964, 18.143], [8.884, 6.734, 18.599], [6.717, 3.307, 20.967], [0.004, 6.806, 22.352], [3.847, 1.508, 14.92], [8.157, 8.635, 19.154], [9.048, 10.228, 17.087], [2.969, 1.557, 19.12], [9.243, 3.305, 20.773], [2.831, 6.347, 14.596], [1.164, 4.141, 17.115], [7.834, 5.057, 21.256], [3.896, 10.248, 18.622], [9.246, 10.305, 20.772], [1.148, 5.057, 22.778], [9.885, 8.788, 14.567], [10.076, 1.49, 16.432], [1.147, 1.556, 22.784], [6.404, 8.558, 22.782], [6.721, 10.306, 20.964], [5.247, 3.307, 22.354], [6.932, 6.83, 17.709], [5.537, 9.007, 18.872], [6.722, 6.808, 20.97], [5.254, 10.305, 22.355], [1.47, 10.307, 20.968], [3.997, 10.303, 20.773], [3.783, 9.99, 16.669], [9.247, 6.808, 20.77], [1.869, 0.556, 13.241], [2.59, 8.558, 21.256], [2.583, 1.557, 21.257], [5.422, 1.189, 18.39], [2.177, 5.187, 18.963], [1.473, 6.808, 20.962], [9.952, 5.063, 17.855], [10.497, 3.305, 22.357], [4.535, 5.254, 15.189], [7.839, 8.557, 21.258], [1.154, 8.555, 22.779], [4.226, 6.979, 17.264], [1.723, 6.036, 16.362], [3.937, 3.4, 14.976], [4.49, 3.307, 13.072], [1.703, 6.713, 11.663], [1.202, 0.487, 16.171], [2.405, 4.445, 9.773], [0.302, 4.628, 13.82], [1.185, 2.417, 13.813], [4.851, 7.608, 14.391], [5.243, 0.833, 16.168], [8.177, 9.539, 15.306], [9.98, 9.482, 18.88], [8.194, 2.822, 16.824], [2.731, 8.582, 19.126], [0.853, 6.551, 13.6], [7.144, 4.967, 15.605]]}, "structure_after_r2SCAN": {"cell_angstrom": [10.5, 10.5, 28.0], "elements": "Si O Si O O O O O O Si O O Si O O O Si O O O Si O O O Si O O O O O Si O Si Si Si Si Si Si O O O O O Si Si O O O Si O O Si O Si Si O O Si O Si O O O O Si O O O O O Si O O Hf O O O O O O O O Hf Hf O Hf O O Hf O O O O O O O O O Hf Hf Hf Hf Hf Hf Hf O Hf O O O O O Hf Hf Hf Hf O O O Hf O O O Hf O O O Hf O O O O O Hf Hf O O O O Hf O Hf O O O Ta O Li O Li Li Li O Li Ta Li O O O O", "tags": "0010100110000100011111110000010100001110001101101101011001100100011011102112212211121121212121122212121112211112112122112222112222121221121212211111111111111111", "positions_angstrom": [[4.132, 8.754, 5.918], [2.688, 8.373, 5.216], [0.684, 8.064, 13.698], [7.721, 10.191, 6.279], [2.112, 8.326, 14.547], [3.812, 10.216, 6.526], [1.936, 1.716, 6.037], [3.489, 1.913, 10.943], [4.541, 8.811, 11.984], [5.612, 3.394, 6.63], [0.353, 2.418, 8.126], [10.269, 0.332, 6.632], [8.254, 7.881, 8.454], [9.393, 2.928, 10.269], [8.756, 3.938, 7.889], [3.432, 5.638, 8.336], [9.342, 2.672, 8.72], [2.031, 10.416, 10.444], [4.221, 4.28, 10.451], [7.258, 10.239, 13.694], [4.509, 8.817, 10.353], [6.556, 5.376, 9.809], [0.133, 3.116, 12.573], [1.584, 6.07, 9.934], [0.407, 1.832, 6.588], [3.043, 1.366, 8.306], [9.001, 9.326, 8.436], [4.945, 4.82, 6.207], [0.233, 7.231, 5.538], [4.557, 10.313, 9.769], [9.237, 6.753, 5.976], [3.234, 8.039, 9.804], [8.638, 3.799, 6.262], [2.546, 6.866, 8.961], [3.883, 5.871, 6.781], [1.753, 7.31, 6.064], [4.562, 2.995, 11.48], [7.862, 1.258, 13.673], [6.052, 2.84, 10.789], [9.83, 2.774, 5.761], [2.514, 5.866, 5.886], [5.71, 3.415, 8.234], [10.342, 0.692, 11.463], [1.167, 10.351, 11.838], [7.04, 8.724, 6.06], [5.553, 2.983, 16.4], [0.861, 8.761, 12.203], [8.46, 1.379, 8.242], [5.705, 4.031, 9.713], [8.236, 1.869, 12.265], [4.424, 7.41, 6.806], [6.682, 6.827, 10.514], [5.634, 8.903, 5.256], [7.05, 3.285, 15.787], [9.721, 2.193, 11.684], [9.16, 6.843, 7.599], [8.917, 5.226, 5.548], [3.248, 0.772, 9.817], [8.123, 7.358, 9.989], [3.354, 1.25, 6.738], [6.888, 8.104, 7.582], [2.4, 4.171, 14.327], [7.098, 3.296, 5.965], [4.581, 2.198, 6.226], [8.854, 0.055, 7.392], [3.52, 6.448, 12.554], [6.969, 2.354, 14.451], [1.863, 7.658, 7.683], [6.236, 6.769, 12.087], [5.728, 7.928, 9.845], [4.838, 7.386, 12.737], [8.114, 7.74, 5.313], [9.318, 1.445, 22.619], [7.209, 10.204, 18.267], [0.383, 3.07, 15.473], [6.509, 1.443, 22.669], [9.319, 4.947, 22.617], [8.009, 4.924, 19.136], [1.579, 3.194, 20.858], [4.074, 8.444, 22.62], [7.511, 7.732, 15.138], [3.13, 3.266, 16.828], [2.716, 10.281, 14.991], [0.113, 10.192, 22.246], [0.236, 2.432, 18.005], [5.385, 6.7, 18.806], [4.069, 1.45, 22.615], [5.211, 4.716, 18.763], [7.946, 1.445, 21.146], [9.158, 0.901, 14.614], [4.11, 6.693, 20.66], [0.23, 7.564, 18.171], [9.325, 8.446, 22.62], [8.097, 1.43, 19.042], [6.753, 10.082, 16.329], [4.066, 4.948, 22.621], [6.508, 4.943, 22.671], [4.104, 3.201, 20.66], [4.457, 2.904, 18.389], [5.363, 6.694, 22.246], [6.07, 6.486, 15.786], [2.698, 4.945, 21.144], [8.992, 3.25, 18.586], [2.085, 6.851, 18.058], [8.978, 6.626, 18.484], [6.829, 3.194, 20.857], [0.116, 6.694, 22.242], [3.884, 1.428, 14.837], [8.253, 8.52, 19.037], [9.114, 10.103, 16.968], [3.065, 1.444, 19.012], [9.355, 3.193, 20.663], [2.874, 6.265, 14.51], [1.218, 4.036, 16.986], [7.946, 4.945, 21.146], [3.99, 10.136, 18.512], [9.358, 10.193, 20.662], [1.259, 4.945, 22.668], [9.921, 8.68, 14.463], [10.142, 1.37, 16.322], [1.259, 1.443, 22.673], [6.515, 8.446, 22.672], [6.832, 10.193, 20.854], [5.358, 3.195, 22.244], [7.019, 6.706, 17.599], [5.632, 8.896, 18.765], [6.834, 6.696, 20.86], [5.366, 10.193, 22.244], [1.582, 10.195, 20.858], [4.109, 10.191, 20.663], [3.845, 9.884, 16.559], [9.359, 6.696, 20.66], [1.883, 0.451, 13.16], [2.701, 8.446, 21.146], [2.695, 1.445, 21.147], [5.52, 1.08, 18.284], [2.251, 5.073, 18.864], [1.585, 6.696, 20.852], [10.028, 4.951, 17.731], [10.609, 3.193, 22.246], [4.577, 5.173, 15.099], [7.951, 8.445, 21.147], [1.266, 8.443, 22.669], [4.315, 6.864, 17.182], [1.792, 5.949, 16.274], [3.978, 3.323, 14.919], [4.566, 3.246, 13.035], [1.732, 6.722, 11.613], [1.264, 0.368, 16.054], [2.419, 4.455, 9.752], [0.335, 4.547, 13.709], [1.264, 2.321, 13.734], [4.861, 7.549, 14.354], [5.297, 0.735, 16.07], [8.211, 9.431, 15.201], [10.061, 9.359, 18.741], [8.25, 2.716, 16.726], [2.832, 8.475, 19.021], [0.898, 6.458, 13.506], [7.194, 4.851, 15.487]]}, "run_times": ["melt and quench of 2 cells with the learned potential PET-MAD, 64 runs (160 atoms): 2,686 to 5,239 s each on 4 vCPUs (AMD EPYC, Intel Xeon).", "r²SCAN relaxation, 127 runs (160 atoms): 99 to 911 s each on 16 vCPUs (AMD EPYC, Intel Xeon).", "HSE06 single point, 3 runs (160 atoms): 622 to 738 s each on 16 vCPUs (Intel Xeon)."]}